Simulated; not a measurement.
{"formula": "Ba3GeS5", "space_group": "Pnma", "property": "electric field gradients and quadrupole couplings", "method": {"name": "r²SCAN+rVV10", "program": "dft", "known_error": "In our tests on 74 crystals, 83 quadrupole couplings of various elements lay typically 10% from the measured ones, and within 25% four times in five, though small ones can be far off."}, "notes": ["The gradients are for atoms at rest. Vzz is the tensor's principal value of largest size. A coupling is the size of eQVzz/h, for the isotope's tabulated quadrupole moment Q (Stone, IAEA, INDC(NDS)-0833, 2021). A site's number counts its element's sites in the structure's order.", "The remaining notes are on the crystal's structure and ground state.", "The gap in r²SCAN+rVV10 is typically 20 to 30% too narrow, by our tests."], "caution": "Some of these results are doubtful; see the notes after them.", "values": {"sites": {"Ba1": {"Vzz_1e21_V_per_m2": -3.86, "asymmetry": 0.24, "isotope": "137Ba", "quadrupole_coupling_size_MHz": 22.0, "highest_NQR_line_MHz": 11.1}, "Ba2": {"Vzz_1e21_V_per_m2": -7.23, "asymmetry": 0.48, "isotope": "137Ba", "quadrupole_coupling_size_MHz": 41.3, "highest_NQR_line_MHz": 21.4}, "Ge": {"Vzz_1e21_V_per_m2": 1.34, "asymmetry": 0.84, "isotope": "73Ge", "quadrupole_coupling_size_MHz": 6.34, "highest_NQR_line_MHz": 0.993}, "S1": {"Vzz_1e21_V_per_m2": 12.7, "asymmetry": 0.04, "Vzz_axis": "towards a neighbouring Ge", "isotope": "33S", "quadrupole_coupling_size_MHz": 21.4, "highest_NQR_line_MHz": 10.7}, "S2": {"Vzz_1e21_V_per_m2": -1.96, "asymmetry": 0.87, "Vzz_axis": "at 27° to its shortest bond (to Ba)", "isotope": "33S", "quadrupole_coupling_size_MHz": 3.29, "highest_NQR_line_MHz": 1.84}, "S3": {"Vzz_1e21_V_per_m2": 13.2, "asymmetry": 0.12, "Vzz_axis": "towards a neighbouring Ge", "isotope": "33S", "quadrupole_coupling_size_MHz": 22.1, "highest_NQR_line_MHz": 11.1}, "S4": {"Vzz_1e21_V_per_m2": 13.1, "asymmetry": 0.05, "Vzz_axis": "towards a neighbouring Ge", "isotope": "33S", "quadrupole_coupling_size_MHz": 22.0, "highest_NQR_line_MHz": 11.0}}}, "structure": {"cell": {"a": 12.001, "b": 9.564, "c": 8.599}, "sites": [["Ba", "4c", 0.0203, 0.25, 0.1128], ["Ba", "8d", 0.182, 0.0179, 0.5761], ["Ge", "4c", 0.4008, 0.25, 0.8054], ["S", "4c", 0.2188, 0.25, 0.8493], ["S", "4c", 0.2657, 0.25, 0.3182], ["S", "4c", 0.4988, 0.25, 0.0201], ["S", "8d", 0.0557, 0.5593, 0.1801]], "relaxed_in": "r²SCAN+rVV10", "starting_structure": "a measured one from the Crystallography Open Database"}, "ground_state": {"method": "r²SCAN+rVV10", "program": "dft", "energy_above_hull_meV_per_atom": 0, "magnetic_order": "none"}, "notes_on_the_results": {"notes": ["By Löwdin's projections, S1's p orbital along the axis of Vzz holds 1.33 electrons, and the two across it 1.68 each on average; S3's p orbital along the axis of Vzz holds 1.31 electrons, and the two across it 1.68 each on average; S4's p orbital along the axis of Vzz holds 1.31 electrons, and the two across it 1.69 each on average. These counts move charge from anions to cations, so they compare only between sites with like neighbours, and to about 0.03 electron. In our tests such counts followed large changes of a gradient, but not always those of about 10%.", "Where the asymmetry is near 1, Vzz's sign and axis say little."]}, "run_times": {"this_property": ["r²SCAN+rVV10 single point with electric field gradients (36 atoms, 54 k-points): 17 s on 16 vCPUs (AMD EPYC).", "r²SCAN+rVV10 single point (36 atoms, 54 k-points): 32 s on 16 vCPUs (AMD EPYC).", "Together these used 13 vCPU-minutes."]}}